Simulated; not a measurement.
{"formula": "K2UTiO6", "space_group": "Fm-3m", "property": "relaxed structure and formation energy", "method": {"name": "r²SCAN", "program": "dft", "known_error": "On compounds of Pa to Cm in our tests, with or without rVV10, it missed over 50 measured formation enthalpies by 0.07 to 0.08 eV per atom and 147 volumes by 2.2% on average. Its competing phases and elements may have used any of our builds. Put on one zero, their energies agreed within 0.13 meV per atom in nine of ten, but about one magnetic run in fifty ended in another state."}, "notes": ["A learned potential took the relaxation's first steps, and DFT finished it. No distortion of lower symmetry was looked for, except any that an order of spins or orbitals brings, so the crystal may be unstable against one.", "The values with spin–orbit coupling rest on a further run, with no atom moved. All the others leave it out. With Pa to Cm we haven't tested the coupling's effect on the formation energy against measurement, and it can differ much between functionals and between programs.", "The hull is built from a list of measured and predicted phases of these elements, in the same method. Most of those were relaxed by a learned potential and then loosely by DFT, which in a few left the potential's cell as it was.", "In our tests the cohesive energies of 22 transition metals missed by 0.4 eV per atom on average, and a compound carries its elements' errors in proportion.", "In our tests the cohesive energies of Th to Cm missed by up to 1 eV per atom.", "The formation energy is relative to bcc K, α-U, ω-Ti (lower in r²SCAN than its usual form) and O₂ molecules.", "Our list of phases has no other structure of this formula, so none was compared.", "Uranium has no stable isotope, so this crystal is radioactive.", "Where empty 5f levels set the gap, that in r²SCAN can be far narrower than a hybrid functional's, and we haven't tested it against measurement.", "With spin–orbit coupling a gap in r²SCAN is usually too narrow, so it needn't be nearer the real one than the gap without."], "structure": {"cell": {"a": 8.13}, "sites": [["K", "8c", 0.25, 0.25, 0.25], ["U", "4a", 0, 0, 0], ["Ti", "4b", 0.5, 0.5, 0.5], ["O", "24e", 0.2566, 0, 0]], "relaxed_in": "r²SCAN", "before_relaxation": {"source": "a calculated one from the Alexandria database", "space_group": "Fm-3m", "cell": {"a": 8.207}, "sites": [["K", "8c", 0.25, 0.25, 0.25], ["U", "4a", 0, 0, 0], ["Ti", "4b", 0.5, 0.5, 0.5], ["O", "24e", 0.2561, 0, 0]]}}, "values": {"formation_energy_eV_per_atom": -2.995, "energy_above_hull_meV_per_atom": 20, "cohesive_energy_eV_per_atom": 5.88, "band_gap_eV": 2.12, "gap_is_direct": true, "least_direct_gap_eV": 2.12, "density_g_per_cm3": 5.69, "volume_Å3_per_atom": 13.44, "magnetic_order": "none", "formation_energy_with_spin_orbit_eV_per_atom": -3.022, "band_gap_with_spin_orbit_eV": 1.82, "least_direct_gap_with_spin_orbit_eV": 1.88, "dimensions_of_bonding": 3, "is_polar": false, "nearest_neighbours_Å": {"Ti–O": 1.98, "U–O": 2.09, "K–O": 2.88}, "neighbours": {"K": "12 O at 2.88 Å [KO₁₂ cuboctahedron]", "U": "6 O at 2.09 Å [UO₆ octahedron]", "Ti": "6 O at 1.98 Å [TiO₆ octahedron]", "O": "1 Ti at 1.98 Å, 1 U at 2.09 Å and 4 K at 2.88 Å"}, "shortest_distances_of_other_pairs_Å": {"K–U": 3.52, "K–Ti": 3.52}, "lowest_mixture_of_other_formulas": [{"formula": "K2UO4", "space_group": "I4/mmm", "share_of_atoms": 0.467, "formation_energy_eV_per_atom": -2.853, "structure_is_from": "the Materials Project"}, {"formula": "K2Ti6O13", "space_group": "C2/m", "share_of_atoms": 0.35, "formation_energy_eV_per_atom": -3.199, "structure_is_from": "the Materials Project"}, {"formula": "K2U2O7", "space_group": "P2_1", "share_of_atoms": 0.183, "formation_energy_eV_per_atom": -3.075, "structure_is_from": "the Materials Project"}], "energy_above_that_mixture_meV_per_atom": 20}, "notes_on_the_results": {"notes": ["Through its 6 O, U shares corners with 6 Ti. Through its 6 O, Ti shares corners with 6 U. That count leaves out K.", "No moments survive from a start with parallel spins.", "The band gap is direct, at Γ."]}, "run_times": {"relaxation_and_ground_state": ["The learned potential PET-OMat, first guess at the structure, which DFT may not use (10 atoms): 10 s on 4 vCPUs (AMD EPYC).", "r²SCAN single point, 3 runs (10 atoms): from 6 s (4×4×4 k-mesh, spin-polarised) to 9 s (7×7×7 k-mesh) on 4 vCPUs, summing to 21 s.", "r²SCAN relaxation (10 atoms, 4×4×4 k-mesh, 4 steps): 7 s on 4 vCPUs (AMD EPYC).", "r²SCAN single point with band energies, 2 runs (10 atoms, 4×4×4 k-mesh): 6 s (bands at 32 k-points) and 7 s (bands at 12 k-points) on 4 vCPUs.", "r²SCAN+SOC single point with band energies (10 atoms, 4×4×4 k-mesh, bands at 7 k-points): 11 s on 4 vCPUs (AMD EPYC).", "r²SCAN+SOC single point with band energies (10 atoms, 4×4×4 k-mesh, with a search for the band edges over many further k-points): 5 s on 16 vCPUs (Intel Xeon).", "Together these used 5.5 vCPU-minutes."]}}